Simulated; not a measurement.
{"formula": "C12H5Cl2F4Hg2NO2", "space_group": "P2_1", "property": "relaxed structure and formation energy", "method": {"name": "r²SCAN+rVV10", "program": "dft", "known_error": "On molecular and organic crystals with hydrogen in our tests, none with a Hubbard U, it put 14 formation energies 0.1 eV per atom below their measured enthalpies, and made volumes 5% too small, on average. Its competing phases and elements may have used any of our builds. Put on one zero, their energies agreed within 0.13 meV per atom in nine of ten, but about one magnetic run in fifty ended in another state."}, "notes": ["The values with spin–orbit coupling rest on a further run, with no atom moved. All the others leave it out.", "The hull is built from a list of measured and predicted phases of these elements, in the same method. Most of those were relaxed by a learned potential and then loosely by DFT, which in a few left the potential's cell as it was.", "The cohesive energy is relative to free atoms, and not to free molecules.", "An organic compound can lie far above the hull and still keep, since its bonds change only over high barriers.", "The groups are judged by their atoms' distances, and leave out bonds to metals.", "A label such as H1 counts that element's sites, in the structure's order.", "Our list of phases has no other structure of this formula, so none was compared.", "In a crystal of molecules, the gap in r²SCAN+rVV10 was typically 35 to 45% narrower than by G₀W₀ in our tests."], "structure": {"cell": {"a": 6.916, "b": 7.043, "c": 15.076, "beta": 99.42}, "sites": [["N", "2a", 0.1571, 0.0044, 0.2881], ["H", "2a", 0.1015, 0.9382, 0.1114], ["H", "2a", 0.1417, 0.1751, -0.0073], ["H", "2a", 0.229, 0.5074, 0.0355], ["H", "2a", 0.2451, 0.3664, 0.3135], ["H", "2a", 0.2787, 0.6051, 0.1958], ["Hg", "2a", 0.1548, 0.1196, 0.6297], ["Hg", "2a", 0.3577, 0.6771, 0.5645], ["C", "2a", 0.1396, 0.0845, 0.1282], ["C", "2a", 0.1614, 0.2177, 0.0626], ["C", "2a", 0.1721, 0.1426, 0.2175], ["C", "2a", 0.2115, 0.4045, 0.0869], ["C", "2a", 0.2225, 0.3277, 0.2431], ["C", "2a", 0.2413, 0.4596, 0.1768], ["C", "2a", 0.2452, 0.9389, 0.8118], ["C", "2a", 0.246, 0.9078, 0.7213], ["C", "2a", 0.2976, 0.7976, 0.8753], ["C", "2a", 0.3081, 0.7315, 0.6935], ["C", "2a", 0.352, 0.6209, 0.8475], ["C", "2a", 0.3583, 0.5914, 0.7572], ["O", "2a", 0.0723, 0.8535, 0.2658], ["O", "2a", 0.2296, 0.0449, 0.3652], ["Cl", "2a", 0.0627, 0.3435, 0.5161], ["Cl", "2a", 0.4322, 0.62, 0.4213], ["F", "2a", 0.1944, 0.1083, 0.8417], ["F", "2a", 0.2967, 0.8295, 0.9625], ["F", "2a", 0.4014, 0.4833, 0.9076], ["F", "2a", 0.4227, 0.4203, 0.734]], "relaxed_in": "r²SCAN+rVV10", "before_relaxation": {"source": "a measured one from the Crystallography Open Database", "space_group": "P2_1", "cell": {"a": 7.127, "b": 7.181, "c": 15.042, "beta": 99.98}, "sites": [["N", "2a", 0.1584, 0, 0.2894], ["H", "2a", 0.1113, 0.9622, 0.1107], ["H", "2a", 0.1534, 0.1881, 0.0029], ["H", "2a", 0.2253, 0.4917, 0.0479], ["H", "2a", 0.2427, 0.3562, 0.3081], ["H", "2a", 0.2652, 0.5764, 0.1963], ["Hg", "2a", 0.1614, 0.1189, 0.6273], ["Hg", "2a", 0.3565, 0.678, 0.5623], ["C", "2a", 0.1449, 0.0863, 0.1283], ["C", "2a", 0.168, 0.2203, 0.065], ["C", "2a", 0.1726, 0.1403, 0.2186], ["C", "2a", 0.212, 0.4003, 0.092], ["C", "2a", 0.2212, 0.3223, 0.2461], ["C", "2a", 0.2367, 0.4503, 0.18], ["C", "2a", 0.2453, 0.9368, 0.8092], ["C", "2a", 0.2476, 0.9113, 0.7191], ["C", "2a", 0.2947, 0.7976, 0.8726], ["C", "2a", 0.3074, 0.7346, 0.6907], ["C", "2a", 0.3504, 0.6262, 0.8448], ["C", "2a", 0.3557, 0.6003, 0.755], ["O", "2a", 0.0703, 0.8579, 0.2651], ["O", "2a", 0.2314, 0.0378, 0.3684], ["Cl", "2a", 0.0665, 0.3418, 0.5177], ["Cl", "2a", 0.4319, 0.6137, 0.4222], ["F", "2a", 0.1967, 0.1042, 0.8391], ["F", "2a", 0.2922, 0.8303, 0.9596], ["F", "2a", 0.3954, 0.4898, 0.9064], ["F", "2a", 0.4174, 0.4291, 0.7322]]}}, "values": {"formation_energy_eV_per_atom": -0.341, "energy_above_hull_meV_per_atom": 435, "cohesive_energy_eV_per_atom": 4.71, "band_gap_eV": 2.77, "gap_is_direct": false, "least_direct_gap_eV": 2.81, "density_g_per_cm3": 3.41, "volume_Å3_per_atom": 12.94, "magnetic_order": "none", "formation_energy_with_spin_orbit_eV_per_atom": -0.342, "band_gap_with_spin_orbit_eV": 2.77, "least_direct_gap_with_spin_orbit_eV": 2.8, "covalent_groups_of_non_metals_per_formula_unit": {"C6H5NO2": 1, "C6F4": 1}, "dimensions_of_bonding": 0, "is_polar": true, "nearest_neighbours_Å": {"H–C": 1.08, "N–O": 1.22, "C–F": 1.33, "C–C": 1.38, "Hg–C": 2.06, "Hg–Cl": 2.33}, "neighbours": {"N": "2 O at 1.22 and 1.23 Å (124° apart) and 1 C at 1.46 Å", "H1, H2, H3, H4 and H5": "1 C at 1.08 Å", "Hg1 and Hg2": "1 C at 2.06 Å and 3 Cl (1 at 2.33 to 2.34 and 2 at 3.08 to 3.19 Å) [HgCCl₃, with angles of 71 to 177°; more C from 2.97 Å]", "C1, C2, C4, C5 and C6": "1 H at 1.08 Å and 2 C at 1.39 Å (C–C–C 118 to 121°)", "C3": "2 C at 1.39 Å and 1 N at 1.46 Å", "C7, C9, C11 and C12": "1 F at 1.33 to 1.35 Å and 2 C at 1.38 to 1.39 Å", "C8 and C10": "2 C at 1.38 to 1.40 Å (119° apart) and 1 Hg at 2.06 Å", "O1 and O2": "1 N at 1.22 to 1.23 Å", "Cl1": "4 Hg (1 at 2.34 and 3 at 3.12 to 3.19 Å)", "Cl2": "2 Hg at 2.33 and 3.08 Å (126° apart)", "F1, F2, F3 and F4": "1 C at 1.33 to 1.35 Å"}, "shortest_distances_of_other_pairs_Å": {"Hg–O": 2.91, "Hg–F": 3.07, "Hg–Hg": 3.62}, "lowest_mixture_of_other_formulas": [{"formula": "C", "share_of_atoms": 0.383}, {"formula": "NH4(HF)3F", "space_group": "R3c", "share_of_atoms": 0.306, "formation_energy_eV_per_atom": -1.365, "structure_is_from": "the Materials Project"}, {"formula": "HgCl", "space_group": "I4/mmm", "share_of_atoms": 0.143, "formation_energy_eV_per_atom": -0.738, "structure_is_from": "the Materials Project"}, {"formula": "CO2", "space_group": "Pa-3", "share_of_atoms": 0.107, "formation_energy_eV_per_atom": -1.384, "structure_is_from": "the Materials Project"}, {"formula": "CF4", "space_group": "C2/c", "share_of_atoms": 0.051, "formation_energy_eV_per_atom": -2.036, "structure_is_from": "the Materials Project"}, {"formula": "N2", "space_group": "P4_2/mnm", "share_of_atoms": 0.01, "formation_energy_eV_per_atom": -0.047, "structure_is_from": "the Materials Project"}], "energy_above_that_mixture_meV_per_atom": 435}, "measured": ["Measured at 100 K: a = 7.127 Å, b = 7.181 Å, c = 15.042 Å and β = 99.98° (Yakovenko et al., Crystal Growth & Design, 2009; COD 4509017). The relaxed volume is 4.5% smaller. In the measured cell, the relaxed fractional coordinates put every atom but H within 0.10 Å of its measured place, and every H within 0.23 Å. A measured place of H is often rough, above all where it was found with X-rays, which hardly see H and put it too near the atom that it is bonded to."], "notes_on_the_results": {"notes": ["DFT reaches this structure both by itself and after a learned potential has taken the relaxation's first steps. No distortion of lower symmetry was looked for, except any that an order of spins or orbitals brings, so the crystal may be unstable against one.", "Through its 3 Cl, each Hg shares an edge with 1 Hg, and corners with 5 Hg (Hg–Cl–Hg 70 to 167°). That count leaves out N, C, O and F.", "The strongest bonds, judged by their lengths, form separate C₆H₅O₂N and Hg₂C₆Cl₂F₄ groups, and the shortest contact between those is H–F at 2.41 Å. Between atoms other than H it is F–F at 2.83 Å.", "The formation energy is relative to N₂ molecules, H₂ molecules, solid Hg, graphite, O₂ molecules, Cl₂ molecules and F₂ molecules.", "No moments survive from a start with parallel spins.", "The band gap is indirect, from the zone-boundary point k = (0.5, 0, 0) to a point near k = (0, 0.41, 0.5). The least direct gap lies at a point near k = (0.5, 0.33, −0.5). Here k is in the reciprocal axes of the conventional cell."]}, "run_times": {"relaxation_and_ground_state": ["The learned potential PET-MAD, first guess at the structure, which DFT may not use (56 atoms): 27 s on 4 vCPUs (Intel Xeon).", "r²SCAN+rVV10 single point, 3 runs (56 atoms): from 14 s (12 k-points) to 48 s (18 k-points, spin-polarised) on 16 vCPUs (Intel Xeon), summing to 82 s.", "r²SCAN+rVV10 relaxation, 3 runs (56 atoms): from 37 s (60 k-points, 2 steps) to 70 s (12 k-points, 14 steps) on 16 vCPUs (Intel Xeon), summing to 2.7 min.", "r²SCAN+rVV10 single point with band energies, 3 runs (56 atoms, 18 k-points): from 25 s (bands at 23 k-points) to 98 s (bands at 61 k-points) on 16 vCPUs, summing to 3.2 min.", "r²SCAN+rVV10+SOC single point with band energies (56 atoms, 12 k-points, bands at 15 k-points): 2.1 min on 16 vCPUs (Intel Xeon).", "Together these used 2.5 vCPU-hours."]}}